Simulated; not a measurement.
{"formula": "Sc10In3Sb3", "space_group": "P-62m", "property": "electric field gradients and quadrupole couplings", "method": {"name": "r²SCAN", "program": "dft", "known_error": "In our tests on 74 crystals, none a known magnet or with a U, 83 quadrupole couplings lay typically 10% from the measured ones, but small ones can be far off, and in four salts with nearly degenerate d orbitals Fe's Mössbauer splittings were mostly 1.6 to 3 times too large."}, "notes": ["The gradients are for atoms at rest. Vzz is the tensor's principal value of largest size. A coupling is the size of eQVzz/h, for the isotope's tabulated quadrupole moment Q (Stone, IAEA, INDC(NDS)-0833, 2021). A site's number counts its element's sites in the structure's order.", "Spin–orbit coupling is left out, which can move the gradients at and beside In and Sb. In our tests it moved some heavy elements' by next to nothing, and Bi's in Bi₂Se₃ by over half.", "The gradients are those of the magnetic state, whose order, uneven filling of the orbitals or slight distortion can give a site a gradient or an asymmetry that the structure's symmetry forbids. Where it makes a site's atoms differ, the largest is given. An NQR line leaves out the hyperfine field of that order, which would split it."], "caution": "Some of these results are doubtful; see the notes after them.", "values": {"sites": {"Sc1": {"Vzz_1e21_V_per_m2": -3.11, "asymmetry": 0.81, "isotope": "45Sc", "quadrupole_coupling_size_MHz": 16.5, "highest_NQR_line_MHz": 3.3}, "Sc2": {"Vzz_1e21_V_per_m2": -0.65, "asymmetry": 0.95, "isotope": "45Sc", "quadrupole_coupling_size_MHz": 3.45, "highest_NQR_line_MHz": 0.668}, "Sc3": {"Vzz_1e21_V_per_m2": -0.91, "asymmetry": 0.0, "isotope": "45Sc", "quadrupole_coupling_size_MHz": 4.85, "highest_NQR_line_MHz": 1.04}, "In": {"Vzz_1e21_V_per_m2": 11.2, "asymmetry": 0.28, "isotope": "115In", "quadrupole_coupling_size_MHz": 209, "highest_NQR_line_MHz": 34.7}, "Sb": {"Vzz_1e21_V_per_m2": 9.77, "asymmetry": 0.02, "Vzz_axis": "along c", "isotope": "121Sb", "quadrupole_coupling_size_MHz": 128, "highest_NQR_line_MHz": 38.5}}}, "structure": {"cell": {"a": 8.416, "c": 6.088}, "sites": [["Sc", "3f", 0.2366, 0, 0], ["Sc", "3g", 0.7635, 0, 0.5], ["Sc", "4h", "1/3", "2/3", 0.2467], ["In", "3f", 0.6063, 0, 0], ["Sb", "3g", 0.3942, 0, 0.5]], "relaxed_in": "r²SCAN", "starting_structure": "a calculated one, made by putting other elements into a structure from the Materials Project or the Crystallography Open Database and relaxing it with the learned potential PET-OMat"}, "ground_state": {"method": "r²SCAN", "program": "dft", "energy_above_hull_meV_per_atom": 0, "magnetic_order": "ferromagnetic", "kind_of_order_is_decided_in_this_method": false}, "notes_on_the_results": {"notes": ["By Löwdin's projections, Sb's p orbital along the axis of Vzz holds 1.27 electrons, and the two across it 1.36 each on average. These counts move charge from anions to cations, so they compare only between sites with like neighbours, and to about 0.03 electron. In our tests an imbalance of under 0.2 electron followed the gradient poorly.", "At Sc1, Sc2, Sc3 and In, a coarser mesh of k-points may change the gradient by up to a quarter, or by 0.04 × 10²¹ V/m² where it is small.", "Where the asymmetry is near 1, Vzz's sign and axis say little.", "The remaining notes are on the crystal's structure and ground state.", "The magnetic order is undecided, since a rougher run with opposed spins, which are slight within the atomic spheres, ended near or below parallel spins and wasn't followed up. DFT often gives a metal weak moments that the real one lacks, so this one's may not be real."]}, "run_times": {"this_property": ["r²SCAN single point with electric field gradients, 2 runs (16 atoms, spin-polarised): 67 s (288 k-points) and 1.9 min (704 k-points) on 16 vCPUs (AMD EPYC).", "r²SCAN single point (16 atoms, 288 k-points, spin-polarised): 76 s on 16 vCPUs (AMD EPYC).", "Together these used 69 vCPU-minutes."]}}